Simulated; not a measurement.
{"formula": "Y3Ga5S12", "space_group": "Ia-3d", "property": "Bader charges", "method": {"name": "r²SCAN, with Bader's analysis of the density", "program": "our DFT code", "known_error": "In our tests on over 100 crystals, our DFT code's and VASP's mean charges of an element differed by 0.01 e in the median, and by about 0.3 e at most, in perchlorates, where our DFT code's match a calculation with all the electrons."}, "notes": ["Sites are numbered by element in the order of the structure's list, and are given only where an element's atoms differ by 0.05 e or more.", "A Bader charge is not an oxidation state: in a salt it's usually smaller, and in an alloy it also counts how the atoms share the space.", "Our own script averages the atoms' charges, and gives any maximum of the density on a bond between two like atoms of a non-metal or metalloid to those atoms.", "The remaining notes are on the crystal's structure and ground state.", "The gap in r²SCAN is typically 20 to 30% too narrow, by our tests."], "values": {"mean_charges_e": {"Y": 2.08, "Ga": 1.37, "S": -1.09}, "charges_of_unlike_sites_e": {"Ga1": 1.43, "Ga2": 1.33}, "mean_basin_volumes_Å3": {"Y": 14.7, "Ga": 11.7, "S": 26.4}}, "structure": {"cell": {"a": 14.974}, "sites": [["Y", "24c", 0.125, 0, 0.25], ["Ga", "16a", 0, 0, 0], ["Ga", "24d", 0.375, 0, 0.25], ["S", "96h", 0.0272, 0.0587, 0.6502]], "relaxed_in": "r²SCAN", "starting_structure": "a calculated one from the Alexandria database"}, "ground_state": {"method": "r²SCAN", "program": "our DFT code", "energy_above_hull_meV_per_atom": 44, "magnetic_order": "none"}, "run_times": {"this_property": ["Our DFT code, r²SCAN single point with Bader charges (80 atoms, 3×3×3 k-mesh): 53 s on 16 vCPUs (Intel Xeon)."]}}